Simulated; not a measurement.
{"material": "amorphous Si₃₆Ge₂₄Te₄₀", "family": "infrared chalcogenide glasses", "design": {"base": "Ge", "second": "Si", "second_percent": 36, "third": "Te", "third_percent": 40, "fourth": null, "fourth_percent": 0}, "nominal_atomic_percent": {"Ge": 24.0, "Si": 36.0, "Te": 40.0}, "method": "One cell of this glass, which learned potentials quenched from the melt and DFT then relaxed. One cell's values scatter about the glass's. The melts were cooled under a load, which was chosen to bring six trial glasses near their measured densities. So fast a quench leaves more disorder than a real glass has, and the composition may really crystallise or unmix. The cells were relaxed in r²SCAN+rVV10 at one k-point, without spin, first by VASP and then more tightly by our DFT code, which moved this cell's atoms by up to 0.05 Å. The density, the neighbours, the spectrum and HSE06's levels are our DFT code's, of the cells as it left them. The moduli, the formation energy and any dielectric constant are VASP's, of the cells as VASP had left them. A cell counts as relaxed if no force is over 0.15 eV/Å. A learned potential proposes how the ions follow a strain or a field, and directions in which it slides are pinned. That can leave one cell's modulus a fifth too high. The moduli are Voigt's averages, an upper bound. Neighbours are counted within 0.4 Å of the sum of their covalent radii but not across four-membered rings, and their means are over the atoms. The mean bond length averages each kind of bond's median. The formation energy is from the elements' crystals and molecules, whose runs had their own cutoff and k-meshes, with no correction. The electrons' responses are plain r²SCAN's. The spectrum is our DFT code's, of independent electrons on a 2×2×2 mesh, with the empty bands raised by HSE06's shift. Tauc's line is fitted where α is 100,000 to 400,000 per cm. The index is at 1550 nm, from that spectrum alone. The index leaves out the defects' absorption, below the Tauc gap or under 0.25 eV in r²SCAN. From that cut up to the foot of the range of Tauc's fit, or to 0.2 eV above the cut if that is higher, ε₂ is capped by a curve of Tauc's form, (1 − cut/E)², which is scaled to meet the spectrum there, so that ε₂ falls to zero with no step. That shape is a choice. The cut, and the share of ε₂ that the cap keeps, are the whole glass's. A nearly gapless cell's index can be a fifth from the others'. In plain r²SCAN this cell's gap is 0.35 eV at Γ, but 0.05 eV on the spectrum's mesh, so a gap at Γ overstates its band gap.", "check_against_measurements": {"summary": "Against measurements on chalcogenide films and glasses, this method's mean error, and its root-mean-square error in a change, were: density 3% low and 4% (32 cases, and 1 with no value); Young's modulus 14% low and 20% (32 cases); index 7% high and 11% (18 cases); dielectric constant κ 4% high and 24% (8 cases, and 2 with no value); Tauc gap 22% low and 29% (27 cases). Over amorphous materials of all sorts, they were 1% high and 2% for 50 bond lengths, and 1% high and 13% for 53 coordination numbers. Between like materials the Tauc gap did no better than predicting no change. There were too few cases to judge dielectric constant κ. No formation energy or thermal conductivity was compared. The check didn't have the cap on the spectrum, or our DFT code's relaxation, spectra and levels, so the errors with those are untested.", "properties": {"density": {"bar": "met", "least_change_taken_as_resolved": "10%"}, "Young's modulus": {"bar": "missed, with an error in a change of 20%, against a bar of 13% and 44% for predicting no change", "least_change_taken_as_resolved": "22%"}, "refractive index": {"bar": "missed, with an error in a change of 11%, against a bar of 3.5% and 22% for predicting no change", "least_change_taken_as_resolved": "13%"}, "mean bond length": {"bar": "missed, with an error in a change of 2.7% among films, against a bar of 2% and 22% for predicting no change", "least_change_taken_as_resolved": "4%"}, "mean coordination number": {"bar": "missed, with an error in a change of 13% (15% among films), against a bar of 10% and 69% for predicting no change", "least_change_taken_as_resolved": "17%"}}, "failed": {"Tauc gap, between like materials": "an error in a change of 29%, against a bar of 9% and 24% for predicting no change"}}, "atoms_in_the_cell": {"Ge": 24, "Si": 36, "Te": 40}, "density_g_per_cm3": 4.558, "youngs_modulus_gpa": null, "mean_coordination": 3.22, "mean_bond_length_angstrom": 2.5, "formation_energy_ev_per_atom": 0.09, "refractive_index": 3.728, "tauc_gap_ev": 0.856, "bulk_modulus_gpa": null, "shear_modulus_gpa": null, "hse06_gap_between_levels_at_gamma_ev": 0.475, "failures": ["It gave no response to a field. As VASP had left it, its gap in r²SCAN is under 0.25 eV, which is too narrow for a finite field."], "structure_from_the_learned_potential": {"cubic_cell_side_angstrom": 14.165, "positions_angstrom": {"Ge": [[5.094, 5.476, 6.73], [4.08, 10.287, 5.4], [10.762, 3.222, 10.098], [12.307, 4.4, 11.584], [1.733, 12.544, 14.028], [13.535, 5.696, 9.856], [8.49, 8.929, 12.594], [2.182, 8.966, 4.529], [10.402, 0.885, 0.261], [5.456, 10.153, 11.538], [1.565, 2.115, 13.125], [5.506, 12.273, 5.049], [10.76, 7.654, 2.443], [9.727, 0.828, 2.594], [12.984, 0.42, 11.2], [4.774, 4.709, 13.199], [8.289, 13.197, 3.445], [10.28, 10.073, 1.922], [9.377, 11.092, 3.97], [5.218, 2.51, 11.998], [8.69, 3.229, 11.286], [1.29, 12.681, 3.598], [9.748, 13.505, 9.197], [1.747, 4.415, 2.039]], "Si": [[8.752, 5.892, 5.459], [6.515, 6.094, 4.822], [5.643, 4.998, 2.931], [3.389, 5.541, 3.268], [10.392, 4.423, 8.105], [13.686, 1.305, 2.172], [2.97, 5.176, 5.538], [3.236, 1.101, 11.713], [8.326, 9.413, 5.282], [3.774, 9.462, 7.598], [8.677, 2.355, 13.541], [9.77, 3.949, 4.667], [10.983, 12.706, 14.023], [9.981, 7.753, 4.849], [12.363, 2.285, 0.495], [2.475, 4.191, 13.938], [0.407, 14.107, 9.405], [8.576, 2.936, 2.958], [4.371, 6.636, 11.736], [11.461, 1.044, 9.469], [10.282, 5.703, 0.939], [2.175, 10.351, 9.023], [8.522, 4.155, 0.925], [9.193, 12.357, 7.143], [1.353, 2.427, 3.223], [6.756, 2.471, 10.126], [1.854, 8.56, 10.468], [6.49, 5.368, 0.724], [13.427, 2.419, 12.545], [2.954, 6.576, 9.864], [1.266, 0.539, 0.781], [14.015, 5.699, 1.31], [10.797, 5.982, 12.842], [4.457, 7.3, 8.249], [12.082, 4.399, 1.499], [12.24, 12.493, 12.063]], "Te": [[6.474, 1.191, 13.887], [1.578, 7.137, 6.335], [13.395, 7.903, 2.332], [1.743, 2.952, 5.71], [7.248, 14.132, 9.905], [2.982, 7.853, 2.322], [6.975, 7.882, 0.539], [2.726, 11.211, 1.833], [0.232, 11.795, 8.338], [11.132, 8.475, 12.863], [0.162, 11.092, 12.461], [3.01, 12.924, 5.71], [7.756, 14.05, 5.886], [3.264, 8.851, 12.67], [3.232, 0.979, 2.299], [1.656, 4.486, 9.44], [5.971, 12.531, 2.458], [12.007, 0.448, 3.885], [10.626, 11.367, 10.44], [13.172, 1.133, 7.627], [6.155, 7.773, 10.215], [3.949, 13.048, 12.758], [5.603, 3.134, 7.917], [8.561, 6.097, 7.984], [12.402, 11.548, 1.593], [9.84, 2.444, 6.668], [4.505, 11.359, 9.273], [0.129, 10.473, 4.658], [8.607, 5.809, 11.606], [2.753, 0.872, 9.25], [6.195, 2.645, 3.788], [11.755, 8.28, 6.582], [8.787, 11.306, 0.042], [0.841, 5.996, 13.138], [11.217, 11.53, 5.817], [12.19, 4.382, 4.044], [12.563, 5.528, 7.323], [13.57, 8.285, 10.219], [7.927, 10.219, 7.664], [6.167, 8.561, 4.256]]}}, "structure_relaxed_by_dft": {"cubic_cell_side_angstrom": 14.199, "positions_angstrom": {"Ge": [[5.166, 5.535, 6.687], [3.894, 10.392, 5.414], [10.771, 3.218, 10.142], [12.351, 4.381, 11.609], [1.674, 12.574, 14.021], [13.648, 5.53, 9.857], [8.659, 9.009, 12.62], [2.007, 8.953, 4.716], [10.396, 0.9, 0.249], [5.525, 10.016, 11.559], [1.567, 2.166, 13.154], [5.533, 12.21, 5.074], [10.747, 7.666, 2.443], [9.723, 0.859, 2.599], [13.041, 0.412, 11.241], [4.789, 4.721, 13.196], [8.237, 13.276, 3.499], [10.296, 10.133, 2.002], [9.442, 11.236, 4.048], [5.215, 2.51, 12.043], [8.694, 3.217, 11.33], [1.169, 12.74, 3.685], [9.727, 13.59, 9.298], [1.777, 4.502, 2.03]], "Si": [[8.85, 5.921, 5.431], [6.618, 6.183, 4.778], [5.666, 5.094, 2.928], [3.412, 5.632, 3.291], [10.484, 4.334, 8.1], [13.743, 1.328, 2.122], [2.994, 5.193, 5.555], [3.233, 1.096, 11.758], [8.46, 9.478, 5.32], [3.842, 9.52, 7.615], [8.661, 2.388, 13.59], [9.831, 3.947, 4.675], [10.985, 12.75, 14.054], [10.101, 7.8, 4.85], [12.378, 2.293, 0.479], [2.472, 4.269, 13.94], [0.392, 14.012, 9.442], [8.592, 2.994, 2.952], [4.41, 6.633, 11.705], [11.49, 1.04, 9.533], [10.336, 5.735, 0.905], [2.183, 10.297, 9.042], [8.536, 4.216, 0.915], [9.139, 12.524, 7.218], [1.391, 2.472, 3.157], [6.74, 2.494, 10.174], [1.804, 8.502, 10.463], [6.502, 5.439, 0.697], [13.453, 2.422, 12.58], [2.981, 6.564, 9.857], [1.274, 0.56, 0.733], [14.039, 5.743, 1.315], [10.869, 6.007, 12.84], [4.463, 7.329, 8.219], [12.124, 4.403, 1.507], [12.258, 12.531, 12.102]], "Te": [[6.453, 1.267, 14.013], [1.417, 6.994, 6.404], [13.376, 7.927, 2.351], [1.873, 2.896, 5.646], [7.205, 14.199, 9.979], [2.952, 7.958, 2.444], [6.95, 7.949, 0.463], [2.561, 11.272, 1.872], [0.23, 11.731, 8.333], [11.31, 8.488, 12.881], [0.136, 11.104, 12.461], [2.97, 12.977, 5.727], [7.564, 14.098, 5.958], [3.29, 8.801, 12.685], [3.253, 0.996, 2.239], [1.792, 4.403, 9.6], [5.935, 12.586, 2.482], [12.063, 0.5, 3.814], [10.689, 11.41, 10.429], [13.138, 0.901, 7.64], [6.211, 7.711, 10.164], [3.95, 13.086, 12.818], [5.335, 3.272, 8.174], [8.745, 6.129, 7.958], [12.429, 11.578, 1.575], [9.757, 2.408, 6.666], [4.526, 11.339, 9.359], [14.135, 10.52, 4.729], [8.687, 5.814, 11.582], [2.76, 0.741, 9.3], [6.206, 2.753, 3.813], [11.985, 8.241, 6.3], [8.812, 11.325, 0.064], [0.797, 6.058, 13.173], [11.164, 12.084, 5.823], [12.246, 4.423, 4.045], [12.853, 4.852, 7.491], [13.597, 8.164, 9.973], [8.121, 10.245, 7.739], [6.311, 8.653, 4.269]]}}, "structure_as_vasp_had_left_it": {"cubic_cell_side_angstrom": 14.208, "positions_angstrom": {"Ge": [[5.16, 5.536, 6.697], [3.937, 10.4, 5.419], [10.78, 3.221, 10.149], [12.359, 4.385, 11.623], [1.675, 12.583, 14.031], [13.664, 5.543, 9.878], [8.643, 8.984, 12.635], [2.047, 8.951, 4.71], [10.405, 0.899, 0.246], [5.532, 10.044, 11.565], [1.568, 2.174, 13.165], [5.53, 12.265, 5.078], [10.73, 7.657, 2.43], [9.728, 0.856, 2.596], [13.051, 0.414, 11.254], [4.793, 4.732, 13.206], [8.249, 13.27, 3.483], [10.292, 10.123, 1.973], [9.454, 11.228, 4.03], [5.222, 2.513, 12.054], [8.698, 3.209, 11.336], [1.168, 12.756, 3.68], [9.753, 13.587, 9.3], [1.77, 4.503, 2.033]], "Si": [[8.835, 5.919, 5.433], [6.603, 6.184, 4.784], [5.661, 5.091, 2.935], [3.41, 5.632, 3.295], [10.498, 4.35, 8.105], [13.752, 1.325, 2.126], [2.988, 5.203, 5.558], [3.236, 1.101, 11.768], [8.445, 9.484, 5.311], [3.861, 9.535, 7.625], [8.663, 2.387, 13.601], [9.823, 3.949, 4.677], [10.987, 12.754, 14.059], [10.073, 7.796, 4.833], [12.388, 2.294, 0.486], [2.469, 4.282, 13.947], [0.402, 14.025, 9.454], [8.588, 2.99, 2.956], [4.418, 6.651, 11.713], [11.505, 1.042, 9.535], [10.334, 5.719, 0.903], [2.19, 10.312, 9.034], [8.532, 4.208, 0.919], [9.168, 12.522, 7.214], [1.387, 2.47, 3.165], [6.748, 2.467, 10.183], [1.81, 8.521, 10.459], [6.504, 5.437, 0.708], [13.459, 2.425, 12.598], [2.989, 6.584, 9.866], [1.274, 0.562, 0.736], [14.036, 5.747, 1.325], [10.867, 6.001, 12.851], [4.47, 7.342, 8.226], [12.127, 4.4, 1.515], [12.267, 12.535, 12.111]], "Te": [[6.452, 1.271, 14.038], [1.408, 7.003, 6.402], [13.366, 7.926, 2.367], [1.877, 2.899, 5.653], [7.234, 14.181, 10.009], [2.959, 7.953, 2.424], [6.983, 7.948, 0.508], [2.566, 11.276, 1.872], [0.236, 11.75, 8.331], [11.307, 8.483, 12.888], [0.135, 11.107, 12.47], [2.96, 12.995, 5.733], [7.603, 14.108, 5.951], [3.291, 8.824, 12.687], [3.254, 0.995, 2.245], [1.805, 4.418, 9.615], [5.937, 12.59, 2.476], [12.069, 0.5, 3.819], [10.715, 11.404, 10.43], [13.161, 0.906, 7.646], [6.22, 7.731, 10.169], [3.954, 13.097, 12.825], [5.346, 3.266, 8.19], [8.742, 6.131, 7.963], [12.43, 11.582, 1.577], [9.777, 2.415, 6.675], [4.529, 11.365, 9.363], [14.176, 10.513, 4.735], [8.684, 5.813, 11.587], [2.767, 0.757, 9.307], [6.206, 2.755, 3.836], [11.962, 8.256, 6.276], [8.805, 11.336, 0.043], [0.79, 6.076, 13.194], [11.181, 12.083, 5.805], [12.242, 4.421, 4.055], [12.874, 4.865, 7.502], [13.607, 8.181, 9.992], [8.124, 10.251, 7.734], [6.286, 8.66, 4.27]]}}, "notes_on_the_results": {"why_null": "Values of youngs_modulus_gpa, bulk_modulus_gpa and shear_modulus_gpa that aren't known to be sound are left out."}, "run_times": ["melt and quench on a learned NEP in LAMMPS, and an anneal on PET-MAD-S 1.6, 6 runs (100 atoms): 1,152 to 1,180 s each on 4 vCPUs (AMD EPYC).", "r²SCAN+rVV10 relaxation in our DFT code, 6 runs (100 atoms): 38 to 54 s each on 8 vCPUs (AMD EPYC).", "r²SCAN optical spectrum and HSE06 levels in our DFT code, 6 runs (100 atoms): 84 to 285 s each on 16 vCPUs (AMD EPYC, Intel Xeon)."]}